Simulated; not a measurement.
{"film": "amorphous In–Ga oxide (In:Ga = 1:5)", "defect": "one added H", "series": "Added H atoms in amorphous In–Ga oxide (In:Ga = 1:5), from site to site", "method": "Plane-wave PAW DFT in our DFT code, at the one k-point (¼, ¼, ¼) and at the film's own fixed lattice. r²SCAN found the structures, with the middle of a smooth cutoff at 330 eV in the searches and then at 540 eV. HSE06, DD-PBE0 and HISS are single points at those structures, at 510 eV. DD-PBE0 has 1/ε∞ = 0.298 of exact exchange, by the film's calculated ε∞, and HISS is a double range-separated hybrid. An even number of electrons was relaxed without spin, and then tested for a lower magnetic state in r²SCAN, but in the hybrids only at saddles with a narrow gap. \"HSE06, relaxed\" is no single point, but has each structure converged again in HSE06. At each charge DFT relaxed starting structures about the site, and for a full shell that stayed there a learned potential proposed more. The lowest form at the site was taken, which needn't be the lowest in the cell. Where hops were searched, it then settled, step by step, into any lower minimum that it reaches with its electrons kept, either over less than 0.2 eV or, if that minimum is no hop away, by a way no higher than its lowest hop. Values are for the settled form unless they say otherwise. H was searched throughout one sphere, of radius 3.5 Å about an O, so its forms lie at different places. At +1 it's a hydroxyl. At −1 it was searched as H⁻ on metal, and separately as a hydroxyl beside two electrons that metals trap within 4.2 Å of the H, and a level takes the lower of those in each method unless it says otherwise. That second search mostly began by drawing two metals together as the O between them made way. It had no learned potential, hops or settling, so how fast its form arises is unknown, and charge 0 wasn't started from it. A hop moves an O or H by over 1.5 Å to another site, or changes what an H is bonded to. It keeps any trapped electrons at every minimum and saddle on its way, and in r²SCAN has a barrier back of at least 0.15 eV. Its barrier is r²SCAN's highest saddle over the start, with no zero-point energy or correction for images. Where it has several, those within 0.1 eV of that one were tested too, and some lower ones, as where its prefactor is large. Its rate adds the waiting time over any of them that lengthens the wait by a quarter or more in some method. An untested one may still be the slowest. A rate is along that one way, and counts no time in any minimum but the start. A hop's end may fall further. A single hop may be undone, so these aren't the activation energies of diffusion. Climbing-image nudged elastic bands (NEBs) ran towards the likeliest neighbouring minima. A saddle was sought at each hump, and any that converged was relaxed down both sides, until saddles, or NEBs with no hump, joined the two ends, or a few rounds had run. The lowest hops found are given, with each sort of end in turn. Rates are from harmonic transition-state theory with quantum modes and no thermal expansion, times Skodje and Truhlar's tunnelling factor for a parabolic barrier. A prefactor is one saddle's rate divided by exp(−barrier/kT), so it includes the zero-point energy, which the barrier leaves out. Every method's rate has r²SCAN's prefactor, in which any other mode within 15 cm⁻¹ of zero counts as 15. The modes are the whole cell's, at the lower cutoff. Structures and charges are r²SCAN's. In, Ga and Zn count as bonded to O within 2.65, 2.35 and 2.5 Å, and to H within 2.45, 2.2 and 2.25. A bond to O is broken or made if it passes that by 0.15 Å on both sides. Coordinates are in Å from the O, the vacant site, the H or the middle of two H.", "film's_making": "The film is modelled by 8 cubic, periodic and stoichiometric cells of 180 atoms, with no surface and no hydrogen of their own. A learned potential cooled each from a melt, at 10 K/ps from 1,900 to 700 K, at no pressure. r²SCAN relaxed the cells to zero pressure, though a cube keeps a shear stress of about 1 GPa, and aged them: it put a vacancy (neutral, and +2) or a proton at each O, or a hydride beside each metal atom, relaxed, undid that and relaxed again, and kept any form that was over 0.04 eV lower with no O–O or metal–metal bond. A wider search can still find lower ones. A sputtered or ALD film isn't made so, and its structure may differ.", "known_errors": "At 34 sites r²SCAN's search was repeated with twice the effort and another seed. Of their 50 lowest barriers, 37 stayed within 0.05 eV. The rest moved by a median of 24%, and three several-fold, mostly as the defect began in another form. At the full cutoff and with opposite finite differences, 12 hops' r²SCAN prefactors moved by 0.08 of a decade (root mean square; 20%), but the harmonic approximation itself wasn't tested. Converged again in cells eight times as large, in r²SCAN at the lower cutoff, 61 barriers moved by 0.10 eV (root mean square; 12% of their mean), and most where the defect rearranges the film widely. Nine more had saddles whose filled level lay over r²SCAN's conduction edge or within 0.3 eV of it, and at least four of those ionised. Even with their electrons kept at the defect, the nine fell by 25% on average (17% in HSE06 at those structures), and two by over 75%. At the same structures, 31 r²SCAN barriers differed in VASP by 0.05 eV (root mean square; 6%). Against the RPA at the same structures, 36 barriers of defects with H were on average 12% lower in r²SCAN, and 7 to 8% in HSE06 and DD-PBE0, while HISS's scattered by 12%. For 24 of bare vacancies, the root mean square difference was 5% in HSE06 and DD-PBE0, 10% in r²SCAN and 14% in HISS. ", "lab_check": "We found no measurement of single hops in a film, or of H⁻'s, so only H⁺'s long-range diffusion was tested. For H⁺ in crystalline In₂O₃, HSE06's diffusivity at 450 °C was 6 times the measured one, within our bar of 30 times, but its activation energy was 44% (0.21 eV) too high, which misses our bar of 25%. In amorphous InGaZnO₄, HSE06's diffusivity (a geometric mean of eight cells) was off from four measured ones by a factor of 12 (from the logarithms' root mean square), within the bar of 30, being about 12 times too low at 100 °C and 19 times too high at 400. Its activation energy was 54% (0.44 eV) over the slope through those four, which misses the bar of 25%, and the other methods' were 46 to 68% over. The search was widened after the first comparison, in which HSE06 had a factor of 14 and 61%. The four are from one study, by way of a later paper's figure, of films rich in H whose ratio we took to be 1:1:1, and don't lie on one line: deuterium's slope up to 200 °C is 0.89 eV, and H's from 300 °C is 1.29. In crystalline ZnO, where we set no bar as measured slopes disagree, HSE06's diffusivity at 300 °C was about 85 times two measured ones, which traps may lower. Models of films' anneals and transistors' drift that were built on like calculations have missed their tests against measurements.", "cell": {"atoms": "In12 Ga60 O108", "side_Å": 12.97, "film's_density_g/cm³": 5.5}, "site": "cell 1, site 114, an O that was chosen at random, apart from its cell's others", "charges": [{"charge": "+1", "start": {"hydrogen_is": "a hydroxyl", "hydrogen": [{"nearest_O_Å": 0.967, "next_O_Å": 2.27, "between_those_O_Å": 3.15, "nearest_O's_metals": "Ga at 1.89 Å (4 O), Ga at 2.00 Å (5 O)", "Bader_charge_e": 0.59}]}, "search": "14 relaxations at neighbouring places, 31 NEBs and 40 saddles", "hops": [{"hop": "the proton moves to another O", "saddles_on_the_way": 1, "H_moves_Å": [2.78], "film's_change": {"furthest_move": "O by 0.70 Å", "move_over_0.5_Å": "1 O", "bonds_made": "1 Ga–O"}, "saddle": {"its_unstable_mode_moves_most": "H", "hydrogen": [{"nearest_O_Å": 1.071, "next_O_Å": 1.38, "between_those_O_Å": 2.39, "nearest_O's_metals": "Ga at 1.91 Å (4 O), Ga at 1.95 Å (5 O)", "Bader_charge_e": 0.62}], "atoms_within_3.5_Å_of_the_moving_H_xyz": "H 0.00 0.00 0.00; O -0.77 -0.63 -0.40; O 0.73 0.58 1.02; Ga -1.08 -0.83 1.51; Ga 0.16 -1.21 -1.97; Ga 0.66 2.25 0.23; O 0.94 1.97 -1.58; O -1.67 1.64 -1.80; O 1.86 -0.76 -2.26; O -1.02 2.81 0.69; Ga 1.64 0.04 2.64; Ga -2.58 0.05 -1.89; O -0.05 -0.78 3.12; O -0.83 -2.70 1.69; O -2.82 -0.39 1.86; Ga 2.35 1.04 -2.27; O -1.20 -0.77 -3.16", "imaginary_wavenumber_cm⁻¹": 195}, "end": {"hydrogen_is": "a hydroxyl", "hydrogen": [{"nearest_O_Å": 0.995, "next_O_Å": 1.7, "between_those_O_Å": 2.53, "nearest_O's_metals": "Ga at 1.92 Å (4 O), Ga at 2.02 Å (5 O), Ga at 2.32 Å (6 O)", "Bader_charge_e": 0.61}]}, "end_over_the_start_eV": {"r²SCAN": 0.29, "HSE06": 0.35, "DD-PBE0": 0.39, "HISS": 0.49, "HSE06, relaxed": 0.34}, "barrier_eV": {"r²SCAN": 0.7, "HSE06": 0.71, "DD-PBE0": 0.73, "HISS": 0.79, "HSE06, relaxed": 0.7}, "barrier's_range_across_methods": {"eV": 0.1, "percent_of_their_mean": 13}, "zero-point_change_eV": -0.07, "rates": {"100 °C": {"prefactor_THz": 20.0, "log10_of_the_rate_per_second": {"r²SCAN": 3.9, "HSE06": 3.8, "DD-PBE0": 3.5, "HISS": 2.6, "HSE06, relaxed": 3.8}, "range_in_decades": 1.3, "H's_rate_over_D's": 1.9}, "250 °C": {"prefactor_THz": 11.0, "log10_of_the_rate_per_second": {"r²SCAN": 6.3, "HSE06": 6.2, "DD-PBE0": 6.0, "HISS": 5.4, "HSE06, relaxed": 6.3}, "range_in_decades": 0.9, "H's_rate_over_D's": 1.6}, "400 °C": {"prefactor_THz": 7.6, "log10_of_the_rate_per_second": {"r²SCAN": 7.7, "HSE06": 7.6, "DD-PBE0": 7.4, "HISS": 6.9, "HSE06, relaxed": 7.6}, "range_in_decades": 0.7, "H's_rate_over_D's": 1.5}}}, {"hop": "the proton moves to another O", "saddles_on_the_way": 1, "H_moves_Å": [1.73], "film's_change": {"furthest_move": "In by 0.66 Å", "move_over_0.5_Å": "1 In and 1 O", "bonds_broken": "1 In–O", "bonds_made": "1 In–O and 2 Ga–O"}, "saddle": {"its_unstable_mode_moves_most": "H", "hydrogen": [{"nearest_O_Å": 1.147, "next_O_Å": 1.35, "between_those_O_Å": 2.48, "nearest_O's_metals": "Ga at 1.81 Å (4 O), Ga at 1.92 Å (4 O)", "Bader_charge_e": 0.62}], "atoms_within_3.5_Å_of_the_moving_H_xyz": "H 0.00 0.00 0.00; O 0.27 -0.32 -1.07; O -0.57 0.51 1.12; Ga -1.36 -0.98 -1.49; Ga 0.94 1.31 -1.84; Ga -0.82 2.30 0.55; O -0.48 2.34 -1.27; O -2.70 -0.68 -0.21; O 1.32 -1.32 2.25; Ga 0.25 0.11 2.92; Ga -2.45 -0.60 1.64; O 2.57 1.51 -0.96; O 3.10 -1.28 -0.32; Ga 2.95 -0.93 1.43", "imaginary_wavenumber_cm⁻¹": 551}, "end": {"hydrogen_is": "a hydroxyl", "hydrogen": [{"nearest_O_Å": 0.991, "next_O_Å": 1.88, "between_those_O_Å": 2.74, "nearest_O's_metals": "Ga at 1.85 Å (4 O), Ga at 1.95 Å (4 O)", "Bader_charge_e": 0.64}]}, "end_over_the_start_eV": {"r²SCAN": 0.61, "HSE06": 0.68, "DD-PBE0": 0.74, "HISS": 0.9, "HSE06, relaxed": 0.68}, "barrier_eV": {"r²SCAN": 0.88, "HSE06": 0.96, "DD-PBE0": 1.04, "HISS": 1.27, "HSE06, relaxed": 0.96}, "barrier's_range_across_methods": {"eV": 0.39, "percent_of_their_mean": 38}, "zero-point_change_eV": -0.15, "rates": {"100 °C": {"prefactor_THz": 1100.0, "log10_of_the_rate_per_second": {"r²SCAN": 3.2, "HSE06": 2.1, "DD-PBE0": 1.0, "HISS": -2.1, "HSE06, relaxed": 2.1}, "range_in_decades": 5.3, "H's_rate_over_D's": 3.2}, "250 °C": {"prefactor_THz": 320.0, "log10_of_the_rate_per_second": {"r²SCAN": 6.1, "HSE06": 5.3, "DD-PBE0": 4.5, "HISS": 2.3, "HSE06, relaxed": 5.3}, "range_in_decades": 3.8, "H's_rate_over_D's": 2.4}, "400 °C": {"prefactor_THz": 170.0, "log10_of_the_rate_per_second": {"r²SCAN": 7.7, "HSE06": 7.0, "DD-PBE0": 6.4, "HISS": 4.7, "HSE06, relaxed": 7.0}, "range_in_decades": 2.9, "H's_rate_over_D's": 2.0}}}, {"hop": "the proton moves to another O", "saddles_on_the_way": 1, "H_moves_Å": [3.11], "film's_change": {"furthest_move": "O by 0.74 Å", "move_over_0.5_Å": "2 O", "bonds_made": "1 Ga–O"}, "saddle": {"its_unstable_mode_moves_most": "H", "hydrogen": [{"nearest_O_Å": 1.153, "next_O_Å": 1.25, "between_those_O_Å": 2.33, "nearest_O's_metals": "Ga at 1.85 Å (5 O), Ga at 1.91 Å (5 O)", "Bader_charge_e": 0.62}], "atoms_within_3.5_Å_of_the_moving_H_xyz": "H 0.00 0.00 0.00; O 0.27 0.52 0.99; O -0.73 -0.70 -0.72; Ga -0.66 -1.64 0.91; Ga -1.57 0.74 -1.54; Ga 0.43 2.30 0.52; O -0.37 2.18 -1.22; O 2.66 -0.84 0.02; Ga 0.91 0.37 2.79; O 0.07 -1.47 2.61; O 0.48 -2.96 0.21; O 2.22 2.11 -0.07; Ga 2.07 -2.48 -0.65; O -2.39 -2.24 1.18", "imaginary_wavenumber_cm⁻¹": 556}, "end": {"hydrogen_is": "a hydroxyl", "hydrogen": [{"nearest_O_Å": 1.007, "next_O_Å": 1.57, "between_those_O_Å": 2.56, "nearest_O's_metals": "Ga at 2.01 Å (5 O), Ga at 2.05 Å (5 O), Ga at 2.10 Å (5 O)", "Bader_charge_e": 0.63}]}, "end_over_the_start_eV": {"r²SCAN": -0.16, "HSE06": -0.14, "DD-PBE0": -0.12, "HISS": -0.06, "HSE06, relaxed": -0.14}, "barrier_eV": {"r²SCAN": 0.92, "HSE06": 0.89, "DD-PBE0": 0.89, "HISS": 0.89, "HSE06, relaxed": 0.88}, "barrier's_range_across_methods": {"eV": 0.04, "percent_of_their_mean": 4}, "zero-point_change_eV": -0.09, "rates": {"100 °C": {"prefactor_THz": 95.0, "log10_of_the_rate_per_second": {"r²SCAN": 1.5, "HSE06": 1.9, "DD-PBE0": 1.9, "HISS": 2.0, "HSE06, relaxed": 2.0}, "range_in_decades": 0.5, "H's_rate_over_D's": 3.3}, "250 °C": {"prefactor_THz": 39.0, "log10_of_the_rate_per_second": {"r²SCAN": 4.7, "HSE06": 5.0, "DD-PBE0": 5.0, "HISS": 5.0, "HSE06, relaxed": 5.1}, "range_in_decades": 0.4, "H's_rate_over_D's": 2.4}, "400 °C": {"prefactor_THz": 24.0, "log10_of_the_rate_per_second": {"r²SCAN": 6.5, "HSE06": 6.7, "DD-PBE0": 6.7, "HISS": 6.7, "HSE06, relaxed": 6.8}, "range_in_decades": 0.3, "H's_rate_over_D's": 2.0}}}]}, {"charge": "−1", "start": {"hydrogen_is": "H on metal", "hydrogen": [{"nearest_O_Å": 2.379, "its_metals": "Ga at 1.53 Å (3 O)", "Bader_charge_e": -0.35}]}, "search": "22 relaxations at neighbouring places, 13 NEBs and 18 saddles", "ionising": "It can give electrons to the conduction band, as it becomes a hydroxyl. In r²SCAN the lowest such way found has its top 1.37 eV over the start. That is only an upper bound, and has no rate, since the band lies well over its true edge at this k-point.", "hops": [{"hop": "H moves among the metals", "saddles_on_the_way": 1, "H_moves_Å": [2.57], "film's_change": {"furthest_move": "Ga by 1.08 Å", "move_over_0.5_Å": "2 Ga", "bonds_broken": "1 In–O and 3 Ga–O", "bonds_made": "1 In–O and 2 Ga–O"}, "saddle": {"its_unstable_mode_moves_most": "H", "hydrogen": [{"nearest_O_Å": 2.374, "its_metals": "Ga at 1.69 Å (4 O)", "Bader_charge_e": -0.48}], "atoms_within_3.5_Å_of_the_moving_H_xyz": "H 0.00 0.00 0.00; Ga 0.49 0.87 -1.36; Ga -1.59 -1.01 -1.24; O -0.06 -0.78 -2.24; O -1.38 0.74 1.88; O -0.90 2.11 -1.06; Ga -1.27 2.21 0.76; O 2.25 1.33 -0.69; O 2.54 -1.36 -0.11; O -2.88 -0.57 0.04; O 0.84 -1.31 2.55; Ga 2.42 -0.96 1.64; In 1.43 -2.24 -1.86; Ga -0.25 0.12 3.31; Ga -2.78 -0.56 1.94", "imaginary_wavenumber_cm⁻¹": 163}, "end": {"hydrogen_is": "H on metal", "hydrogen": [{"nearest_O_Å": 2.379, "its_metals": "Ga at 1.56 Å (3 O)", "Bader_charge_e": -0.43}]}, "end_over_the_start_eV": {"r²SCAN": 0.66, "HSE06": 0.66, "DD-PBE0": 0.65, "HISS": 0.63, "HSE06, relaxed": 0.65}, "barrier_eV": {"r²SCAN": 0.87, "HSE06": 0.91, "DD-PBE0": 0.93, "HISS": 1.03, "HSE06, relaxed": 0.91}, "barrier's_range_across_methods": {"eV": 0.16, "percent_of_their_mean": 17}, "zero-point_change_eV": -0.05, "rates": {"100 °C": {"prefactor_THz": 45.0, "log10_of_the_rate_per_second": {"r²SCAN": 1.9, "HSE06": 1.4, "DD-PBE0": 1.1, "HISS": -0.2, "HSE06, relaxed": 1.4}, "range_in_decades": 2.2, "H's_rate_over_D's": 1.4}, "250 °C": {"prefactor_THz": 33.0, "log10_of_the_rate_per_second": {"r²SCAN": 5.2, "HSE06": 4.8, "DD-PBE0": 4.6, "HISS": 3.6, "HSE06, relaxed": 4.8}, "range_in_decades": 1.6, "H's_rate_over_D's": 1.3}, "400 °C": {"prefactor_THz": 29.0, "log10_of_the_rate_per_second": {"r²SCAN": 7.0, "HSE06": 6.7, "DD-PBE0": 6.5, "HISS": 5.8, "HSE06, relaxed": 6.7}, "range_in_decades": 1.2, "H's_rate_over_D's": 1.2}}}, {"hop": "H moves among the metals", "saddles_on_the_way": 2, "H_moves_Å": [2.76], "film's_change": {"furthest_move": "Ga by 1.01 Å", "move_over_0.5_Å": "1 Ga and 1 O", "bonds_broken": "1 In–O and 2 Ga–O", "bonds_made": "1 In–O and 1 Ga–O"}, "saddle": {"its_unstable_mode_moves_most": "H", "hydrogen": [{"nearest_O_Å": 2.34, "its_metals": "Ga at 1.68 Å (4 O)", "Bader_charge_e": -0.47}], "atoms_within_3.5_Å_of_the_moving_H_xyz": "H 0.00 0.00 0.00; Ga -1.52 -0.70 -0.12; O -1.97 0.88 0.90; O -0.48 -2.15 -0.81; Ga -0.60 0.70 2.18; O 1.06 -0.02 2.60; In 0.41 -1.42 -2.52; Ga -1.43 2.69 0.32; O 2.17 -0.46 -2.15; O -0.46 0.40 -3.03; O 2.38 1.88 0.82; Ga 2.67 0.30 1.79; O -2.68 -0.71 -1.69; O -0.38 2.52 2.04; O -2.54 -1.73 1.16; O 2.90 -1.31 0.85; O -1.56 2.55 -1.60", "imaginary_wavenumber_cm⁻¹": 188}, "end": {"hydrogen_is": "H on metal", "hydrogen": [{"nearest_O_Å": 2.316, "its_metals": "Ga at 1.61 Å (4 O), Ga at 1.96 Å (4 O)", "Bader_charge_e": -0.45}]}, "end_over_the_start_eV": {"r²SCAN": 1.03, "HSE06": 1.05, "DD-PBE0": 1.05, "HISS": 1.1, "HSE06, relaxed": 1.04}, "barrier_eV": {"r²SCAN": 1.47, "HSE06": 1.52, "DD-PBE0": 1.56, "HISS": 1.69, "HSE06, relaxed": 1.52}, "barrier's_range_across_methods": {"eV": 0.22, "percent_of_their_mean": 14}, "zero-point_change_eV": -0.06, "rates": {"100 °C": {"prefactor_THz": 300.0, "log10_of_the_rate_per_second": {"r²SCAN": -5.4, "HSE06": -6.1, "DD-PBE0": -6.7, "HISS": -8.3, "HSE06, relaxed": -6.0}, "range_in_decades": 3.0, "H's_rate_over_D's": 1.5}, "250 °C": {"prefactor_THz": 220.0, "log10_of_the_rate_per_second": {"r²SCAN": 0.2, "HSE06": -0.4, "DD-PBE0": -0.7, "HISS": -1.9, "HSE06, relaxed": -0.3}, "range_in_decades": 2.1, "H's_rate_over_D's": 1.4}, "400 °C": {"prefactor_THz": 180.0, "log10_of_the_rate_per_second": {"r²SCAN": 3.3, "HSE06": 2.8, "DD-PBE0": 2.5, "HISS": 1.6, "HSE06, relaxed": 2.9}, "range_in_decades": 1.6, "H's_rate_over_D's": 1.3}}}]}], "note_on_the_runs": "A run of rough relaxations has up to four, with the time of all and the steps of the longest.", "run_times": ["rough r²SCAN relaxations of a search, in our DFT code, 10 runs (181 atoms): 161 to 740 s each on 4 vCPUs (AMD EPYC, Intel Xeon).", "rough r²SCAN bands, with their saddles and descents, in our DFT code, 30 runs (181 atoms): 96 to 5,849 s each on 8 vCPUs (AMD EPYC, Intel Xeon).", "rough r²SCAN bands, with their saddles and descents, in our DFT code, 14 runs (181 atoms): 505 to 3,444 s each on 4 vCPUs (AMD EPYC, Intel Xeon).", "r²SCAN saddle search and single point, in our DFT code, 6 runs (181 atoms): 212 to 658 s each on 8 vCPUs (AMD EPYC, Intel Xeon).", "single points in HSE06, DD-PBE0, HISS, with the search for lower states, in our DFT code, 10 runs (181 atoms): 41 to 75 s each on one H100.", "HSE06 saddle search and single point, in our DFT code, 5 runs (181 atoms): 27 to 37 s each on one H100.", "r²SCAN relaxation and single point, in our DFT code, 5 runs (181 atoms): 173 to 540 s each on 8 vCPUs (AMD EPYC, Intel Xeon).", "HSE06 relaxation and single point, in our DFT code, 5 runs (181 atoms): 24 to 42 s each on one H100.", "the whole cell's rough r²SCAN force constants, by finite differences, in our DFT code, 8 runs (181 atoms): 203 to 258 s each on one H100.", "single points in r²SCAN, HSE06, DD-PBE0, HISS, with the search for lower states, in our DFT code, 2 runs (181 atoms): 43 to 45 s each on one H100."]}